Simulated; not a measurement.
{"series": "Selective deposition: a molecule's loss from a layer of SiMe₃(NMe₂) [(dimethylamino)trimethylsilane] on each surface, by heat", "what_changes": "the surface", "about": "These values are gathered from the members' own records, and the series may have further members that aren't given here. A pair of members is compared in the methods that have both. The methods disagree on it if two put it in opposite orders, each by more than any stated margin, and it's otherwise too close to tell if one is within that margin. Signs are counted likewise. A percentage is null where the mean size is within the margin. Agreement between methods doesn't show that they're right.", "quantities": [{"quantity": "the energy of the fastest reaction's top, from the reactants, in eV", "methods_and_checks": ["Each member is the first loss from one small, full layer, of a molecule from its better-held half (or of the nearest pairs, for a disulfide). A molecule's going back as it came is left out of the losses by heat. Which sorts were searched depends on what lies near those molecules, such as a proton of the face's, so a difference between members may be their packings' doing. A lower path, or another reaction altogether, may exist. Plane-wave PAW DFT on slabs in the DFT code. Learned potentials proposed the structures, r²SCAN+rVV10 converged them, and any other method is a single point on those. Energies have no zero-point terms. The fastest of the searched reactions is taken for each member, by transition-state theory at 250 °C and 10 Pa, so its sort can change along the series. No rate can exceed the gas's collisions with a site. A star marks what is bound to the surface, and an amorphous face is one small patch, whose sites may not be typical. A product can fall back until its by-product leaves, or until a further step uses it up, which is assumed to take a second. An H atom that splits off an arriving molecule on a metal is assumed not to return. This method's transition states missed our check against measurements: r²SCAN+rVV10 put 18 of 19, mostly of small molecules on silicon and metals, lower against the gas than experiments do, and was off by 0.38 eV on average (76% of their mean size, or 3.7 decades in a rate at 250 °C), and rev-vdW-DF2 by 0.30 eV (59%). A second check judged r²SCAN+rVV10's mean errors by pass marks that we fixed beforehand. Its measurements are mostly of small molecules, and its desorptions mostly of weakly bound ones, near 200 K. The 55 free-energy barriers to desorption from metals were 22% off, mostly too high, which passes, but is no better than guessing one value for all (rev-vdW-DF2 was 30% off, mostly too low, and misses). Without Au and Ag r²SCAN+rVV10's error is 32%, which would miss. The 31 on bare oxides and graphite were 18% off, which passes (rev-vdW-DF2 was 29% off, and misses). The 20 prefactors of desorption were 1.5 decades off, mostly too high, which only just passes, but is no better than guessing one value for all. The 16 free-energy barriers to a first reaction on metals were 26% off, mostly too low, which misses (rev-vdW-DF2 was 26% off, mostly too low, and misses). The 14 free-energy barriers to a layer's decomposition on metals were 51% off, mostly too high, which misses, and is no better than guessing one value for all (rev-vdW-DF2 was 50% off, and misses). The worst was four times too high, in a perfect layer that left its fragments no free site, and 3 more layers gave no value. The 10 chances that a precursor reacts at a collision were 4.2 decades off, too high in 8, which misses, and is no better than guessing one value for all (rev-vdW-DF2 was 4.0 decades off, too high in 8, and misses). About half of those references are our estimates from the dose that saturates a face, whereas the calculation is for its best site. The 12 chances that H₂ or CH₄ reacts at a collision with a metal were 1.6 decades off, too high in 12, which passes (rev-vdW-DF2 was 1.0 decades off, too high in 10, and passes). The 43 full layers' densities were 27% off, which misses. On metals the outcome was right for 42 of 43 molecules that react on heating, and 18 of 27 that leave whole, which misses. Another 5 of its slowest cases hadn't ended. No rate was checked for a precursor of Mo, Ru or Hf, on a native oxide, or for any precursor on a layer. These are calculated steps on ideal slabs, and no forecast of whether or where a film grows, even where the methods agree. A rule that we built on such steps called 22 of 50 published cases of selective deposition rightly (44%), where always saying “no selectivity” gets 25."], "members": [{"member": "Cu₂O(100) with 5.6 bridging OH per nm² (a model of copper's native oxide)", "note": "C₃H₉OSi* + H* → C₃H₁₀OSi. Another proposed path, which might be lower, came to nothing in DFT. Its top has no imaginary vibration among the atoms that were moved, so it's very flat, or needs more of the face to move. In r²SCAN+rVV10 its products lie 1.16 eV above that top, which can matter more to its rate.", "r²SCAN+rVV10": 1.89, "rev-vdW-DF2": 1.85, "optB88-vdW": 1.92, "HSE06-D3(BJ)": 2.23}, {"member": "Mo(110), with half a layer of O in threefold hollows (2×1)", "note": "C₃H₉Si* → CH₃* + C₂H₆Si*. Its top has no imaginary vibration among the atoms that were moved, so it's very flat, or needs more of the face to move. Its cell is the wider one. In C₃H₉Si* → CH₃* + C₂H₆Si* nothing was followed to the gas. Its products lie where the path ended, which may be far above their lowest places. So the molecule may decompose nearly as fast as it crosses that top. Only the scission of one of each molecule's Si–C bonds was searched. Its other bonds may part far sooner.", "r²SCAN+rVV10": 2.3, "rev-vdW-DF2": 2.2, "optB88-vdW": 2.28}, {"member": "Ru(0001), with a quarter layer of O in hcp hollows (2×2)", "note": "C₃H₉Si* → CH₃* + C₂H₆Si*. Its cell is the wider one. In C₃H₉Si* → CH₃* + C₂H₆Si* nothing was followed to the gas. Its products lie where the path ended, which may be far above their lowest places. So the molecule may decompose nearly as fast as it crosses that top. Only the scission of one of each molecule's Si–C bonds was searched. Its other bonds may part far sooner.", "r²SCAN+rVV10": 0.99, "rev-vdW-DF2": 1.04, "optB88-vdW": 1.17}, {"member": "W(110), with half a layer of O in threefold hollows (2×1)", "note": "C₃H₉Si* → CH₃* + C₂H₆Si*. Its cell is the wider one. In C₃H₉Si* → CH₃* + C₂H₆Si* nothing was followed to the gas. Its products lie where the path ended, which may be far above their lowest places. So the molecule may decompose nearly as fast as it crosses that top. Only the scission of one of each molecule's Si–C bonds was searched. Its other bonds may part far sooner.", "r²SCAN+rVV10": 1.88, "rev-vdW-DF2": 1.78, "optB88-vdW": 1.88}, {"member": "a disordered RuO₂ layer on Ru(0001), with 3.8 OH per nm² (a model of ruthenium's native oxide)", "note": "C₃H₉OSi* + H* → C₃H₁₀OSi. In r²SCAN+rVV10 its products lie 1.31 eV above that top, which can matter more to its rate. The step C₃H₉OSi* + H* → C₃H₁₀OSi uses up a cell's 2 remaining acidic H, so by itself it can take at most 2 of its 4 molecules, and only thins the layer. The layer is crowded, in that its weakest molecule gains 0.6 eV less than a lone one in r²SCAN+rVV10. Any one molecule's loss can relieve that, so a fast loss may only thin the layer.", "r²SCAN+rVV10": 0.75, "rev-vdW-DF2": 0.61, "optB88-vdW": 0.64}, {"member": "amorphous Al₂O₃ with 7.2 OH per nm²", "note": "C₃H₉OSi* + H* → C₃H₁₀OSi. In r²SCAN+rVV10 its products lie 1.05 eV above that top, which can matter more to its rate.", "r²SCAN+rVV10": 0.56, "rev-vdW-DF2": 0.49, "optB88-vdW": 0.5, "HSE06-D3(BJ)": 0.61, "ωB97M-V": 0.6}, {"member": "amorphous HfO₂ with 6.7 OH per nm²", "note": "C₃H₉OSi* + H* → C₃H₁₀OSi. In r²SCAN+rVV10 its products lie 1.48 eV above that top, which can matter more to its rate.", "r²SCAN+rVV10": 0.8, "rev-vdW-DF2": 0.73, "optB88-vdW": 0.74, "HSE06-D3(BJ)": 0.8, "ωB97M-V": 0.88}, {"member": "amorphous InGaZnO₄ with 6.9 OH per nm²", "note": "C₃H₉OSi* + H* → C₃H₁₀OSi. Its saddle is very loose, or another motion's. In r²SCAN+rVV10 its products lie 1.30 eV above that top, which can matter more to its rate. The layer is crowded, in that its weakest molecule gains 0.4 eV less than a lone one in r²SCAN+rVV10. Any one molecule's loss can relieve that, so a fast loss may only thin the layer.", "r²SCAN+rVV10": 1.59, "rev-vdW-DF2": 1.31, "optB88-vdW": 1.33, "HSE06-D3(BJ)": 1.55, "ωB97M-V": 1.59}, {"member": "amorphous MoO₃ with 4.1 OH per nm² (a model of molybdenum's native oxide)", "note": "C₃H₉OSi* + H* → C₃H₁₀OSi. Its top is the highest structure on the lowest way through all that DFT's search calculated, and may be no true saddle. D3's coefficients for Mo switch near these structures, by a step of about 0.17 eV for each such atom, so HSE06-D3(BJ)'s values are less sure. The step C₃H₉OSi* + H* → C₃H₁₀OSi uses up a cell's 2 remaining acidic H, so by itself it can take at most 2 of its 4 molecules, and only thins the layer. The layer is crowded, in that its weakest molecule gains 0.5 eV less than a lone one in r²SCAN+rVV10. Any one molecule's loss can relieve that, so a fast loss may only thin the layer.", "r²SCAN+rVV10": 1.09, "rev-vdW-DF2": 0.99, "optB88-vdW": 1.01, "HSE06-D3(BJ)": 0.76, "ωB97M-V": 1.12}, {"member": "amorphous SiO₂ with 4.1 OH per nm²", "note": "C₃H₉OSi* + H* → C₃H₁₀OSi. Its top has no imaginary vibration among the atoms that were moved, so it's very flat, or needs more of the face to move. In r²SCAN+rVV10 its products lie 0.67 eV above that top, which can matter more to its rate. The step C₃H₉OSi* + H* → C₃H₁₀OSi uses up a cell's 2 remaining acidic H, so by itself it can take at most 2 of its 4 molecules, and only thins the layer. The layer is crowded, in that its weakest molecule gains 0.4 eV less than a lone one in r²SCAN+rVV10. Any one molecule's loss can relieve that, so a fast loss may only thin the layer.", "r²SCAN+rVV10": 1.49, "rev-vdW-DF2": 1.39, "optB88-vdW": 1.46, "HSE06-D3(BJ)": 1.59, "ωB97M-V": 1.52}, {"member": "amorphous Si₂N₂O with 1.7 NH₂, 3.4 OH and 3.4 NH per nm²", "note": "C₃H₉OSi* + H* → C₃H₁₀OSi. Its top is no saddle, but a structure on the way that stands in for one, so it's rough. In r²SCAN+rVV10 its products lie 0.29 eV above that top, which can matter more to its rate. The layer is crowded, in that its weakest molecule gains 0.5 eV less than a lone one in r²SCAN+rVV10. Any one molecule's loss can relieve that, so a fast loss may only thin the layer.", "r²SCAN+rVV10": 3.7, "rev-vdW-DF2": 3.35, "optB88-vdW": 3.47, "HSE06-D3(BJ)": 3.75, "ωB97M-V": 3.72}, {"member": "amorphous Ta₂O₅ with 4.7 OH per nm²", "note": "C₃H₉OSi* + H* → C₃H₁₀OSi. In r²SCAN+rVV10 its products lie 0.39 eV above that top, which can matter more to its rate. The step C₃H₉OSi* + H* → C₃H₁₀OSi uses up a cell's 1 remaining acidic H, so by itself it can take at most 1 of its 5 molecules, and only thins the layer. The layer is crowded, in that its weakest molecule gains 0.4 eV less than a lone one in r²SCAN+rVV10. Any one molecule's loss can relieve that, so a fast loss may only thin the layer.", "r²SCAN+rVV10": 1.22, "rev-vdW-DF2": 1.09, "optB88-vdW": 1.14, "HSE06-D3(BJ)": 1.28, "ωB97M-V": 1.35}, {"member": "amorphous WO₃ with 4.1 OH per nm² (a model of tungsten's native oxide)", "note": "C₃H₉OSi* + H* → C₃H₁₀OSi. The path rises to its products with no saddle. D3's coefficients for W switch near these structures, by a step of about 0.13 eV for each such atom, so HSE06-D3(BJ)'s values are less sure. The step C₃H₉OSi* + H* → C₃H₁₀OSi uses up a cell's 2 remaining acidic H, so by itself it can take at most 2 of its 4 molecules, and only thins the layer. The layer is crowded, in that its weakest molecule gains 0.7 eV less than a lone one in r²SCAN+rVV10. Any one molecule's loss can relieve that, so a fast loss may only thin the layer."}, {"member": "bare C54-TiSi₂(001)", "note": "C₅H₁₄NSi* → CH₂* + C₄H₁₂NSi*. Bonds other than its own changed too, and the energies include that. In C₅H₁₄NSi* → CH₂* + C₄H₁₂NSi* nothing was followed to the gas. Its products lie where the path ended, which may be far above their lowest places. So the molecule may decompose nearly as fast as it crosses that top. Only the scission of one of each molecule's Si–C bonds was searched. Its other bonds may part far sooner.", "r²SCAN+rVV10": 1.0, "rev-vdW-DF2": 0.86, "optB88-vdW": 0.95}, {"member": "bare Co(0001)", "note": "C₅H₁₄NSi* → CH₃* + C₄H₁₁NSi*. Its cell is the wider one. In C₅H₁₄NSi* → CH₃* + C₄H₁₁NSi* nothing was followed to the gas. Its products lie where the path ended, which may be far above their lowest places. So the molecule may decompose nearly as fast as it crosses that top. Only the scission of one of each molecule's Si–C bonds was searched. Its other bonds may part far sooner.", "r²SCAN+rVV10": 1.04, "rev-vdW-DF2": 0.93, "optB88-vdW": 1.03}, {"member": "bare CoSi₂(111), ending in a Si–Co–Si trilayer", "note": "C₅H₁₄NSi* → CH₃* + C₄H₁₁NSi*. In C₅H₁₄NSi* → CH₃* + C₄H₁₁NSi* nothing was followed to the gas. Its products lie where the path ended, which may be far above their lowest places. So the molecule may decompose nearly as fast as it crosses that top. Only the scission of one of each molecule's Si–C bonds was searched. Its other bonds may part far sooner.", "r²SCAN+rVV10": 2.49, "rev-vdW-DF2": 2.47, "optB88-vdW": 2.62}, {"member": "bare Cu(100)", "note": "C₅H₁₄NSi* → CH₂* + C₄H₁₂NSi*. Its top has no imaginary vibration among the atoms that were moved, so it's very flat, or needs more of the face to move. In C₅H₁₄NSi* → CH₂* + C₄H₁₂NSi* nothing was followed to the gas. Its products lie where the path ended, which may be far above their lowest places. So the molecule may decompose nearly as fast as it crosses that top. Only the scission of one of each molecule's Si–C bonds was searched. Its other bonds may part far sooner.", "r²SCAN+rVV10": 0.97, "rev-vdW-DF2": 0.99, "optB88-vdW": 1.08}, {"member": "bare Cu(110)", "note": "C₅H₁₄NSi* → CH₂* + C₄H₁₂NSi*. Its saddle is very loose, or another motion's. In C₅H₁₄NSi* → CH₂* + C₄H₁₂NSi* nothing was followed to the gas. Its products lie where the path ended, which may be far above their lowest places. So the molecule may decompose nearly as fast as it crosses that top. Only the scission of one of each molecule's Si–C bonds was searched. Its other bonds may part far sooner.", "r²SCAN+rVV10": 1.41, "rev-vdW-DF2": 1.36, "optB88-vdW": 1.42}, {"member": "bare Ir(111)", "note": "SiC₅H₁₄N* → SiC₄H₁₂N* + CH* + H*. Bonds other than its own changed too, and the energies include that. Its cell is the wider one. In SiC₅H₁₄N* → SiC₄H₁₂N* + CH* + H* nothing was followed to the gas. Its products lie where the path ended, which may be far above their lowest places. So the molecule may decompose nearly as fast as it crosses that top. Only the scission of one of each molecule's Si–C bonds was searched. Its other bonds may part far sooner.", "r²SCAN+rVV10": 0.43, "rev-vdW-DF2": 0.45, "optB88-vdW": 0.57}, {"member": "bare Mo(110)", "note": "C₅H₁₄NSi* → CH₂* + C₄H₁₂NSi*. Its cell is the wider one. In C₅H₁₄NSi* → CH₂* + C₄H₁₂NSi* nothing was followed to the gas. Its products lie where the path ended, which may be far above their lowest places. So the molecule may decompose nearly as fast as it crosses that top. Only the scission of one of each molecule's Si–C bonds was searched. Its other bonds may part far sooner.", "r²SCAN+rVV10": 0.28, "rev-vdW-DF2": 0.26, "optB88-vdW": 0.36}, {"member": "bare NiSi(010), in the setting Pnma, whose b is the shortest axis", "note": "C₅H₁₄NSi* → CH₂* + C₄H₁₂NSi*. In C₅H₁₄NSi* → CH₂* + C₄H₁₂NSi* nothing was followed to the gas. Its products lie where the path ended, which may be far above their lowest places. So the molecule may decompose nearly as fast as it crosses that top. Only the scission of one of each molecule's Si–C bonds was searched. Its other bonds may part far sooner.", "r²SCAN+rVV10": 2.07, "rev-vdW-DF2": 1.86, "optB88-vdW": 1.87}, {"member": "bare Pt(111)", "note": "C₅H₁₄NSi* → CH₂* + C₄H₁₂NSi*. Its cell is the wider one. In C₅H₁₄NSi* → CH₂* + C₄H₁₂NSi* nothing was followed to the gas. Its products lie where the path ended, which may be far above their lowest places. So the molecule may decompose nearly as fast as it crosses that top. Only the scission of one of each molecule's Si–C bonds was searched. Its other bonds may part far sooner.", "r²SCAN+rVV10": 0.72, "rev-vdW-DF2": 0.7, "optB88-vdW": 0.8}, {"member": "bare Rh(111)", "note": "C₅H₁₄NSi* → CH₂* + C₄H₁₂NSi*. In C₅H₁₄NSi* → CH₂* + C₄H₁₂NSi* nothing was followed to the gas. Its products lie where the path ended, which may be far above their lowest places. So the molecule may decompose nearly as fast as it crosses that top. Only the scission of one of each molecule's Si–C bonds was searched. Its other bonds may part far sooner.", "r²SCAN+rVV10": 0.26, "rev-vdW-DF2": 0.22, "optB88-vdW": 0.3}, {"member": "bare Ru(0001)", "note": "C₅H₁₄NSi* → CH₂* + C₄H₁₂NSi*. Another proposed path, which might be lower, came to nothing in DFT. Its cell is the wider one. In C₅H₁₄NSi* → CH₂* + C₄H₁₂NSi* nothing was followed to the gas. Its products were reached by no joined path, and may still lie far above their lowest places. So the molecule may decompose nearly as fast as it crosses that top. Only the scission of one of each molecule's Si–C bonds was searched. Its other bonds may part far sooner.", "r²SCAN+rVV10": 0.25, "rev-vdW-DF2": 0.23, "optB88-vdW": 0.3}, {"member": "bare Ru(10-10)", "note": "C₅H₁₄NSi* → CH₂* + C₄H₁₂NSi*. In C₅H₁₄NSi* → CH₂* + C₄H₁₂NSi* nothing was followed to the gas. Its products lie where the path ended, which may be far above their lowest places. So the molecule may decompose nearly as fast as it crosses that top. Only the scission of one of each molecule's Si–C bonds was searched. Its other bonds may part far sooner.", "r²SCAN+rVV10": 0.27, "rev-vdW-DF2": 0.23, "optB88-vdW": 0.28}, {"member": "bare RuO₂(110)", "note": "SiC₃H₉* + C₂H₆N* → SiC₂H₇* + C₂H₅N* + CH₃*. Its top has no imaginary vibration among the atoms that were moved, so it's very flat, or needs more of the face to move. Its saddle is very loose, or another motion's. Bonds other than its own changed too, and the energies include that. In SiC₃H₉* + C₂H₆N* → SiC₂H₇* + C₂H₅N* + CH₃* nothing was followed to the gas. Its products lie where the path ended, which may be far above their lowest places. So the molecule may decompose nearly as fast as it crosses that top. Only the scission of one of each molecule's Si–C bonds was searched. Its other bonds may part far sooner.", "r²SCAN+rVV10": 2.26, "rev-vdW-DF2": 2.02, "optB88-vdW": 2.04}, {"member": "bare Ta(110)", "note": "C₅H₁₄NSi* → CH₂* + C₄H₁₂NSi*. Its top has no imaginary vibration among the atoms that were moved, so it's very flat, or needs more of the face to move. In C₅H₁₄NSi* → CH₂* + C₄H₁₂NSi* nothing was followed to the gas. Its products lie where the path ended, which may be far above their lowest places. So the molecule may decompose nearly as fast as it crosses that top. Only the scission of one of each molecule's Si–C bonds was searched. Its other bonds may part far sooner.", "r²SCAN+rVV10": 0.54, "rev-vdW-DF2": 0.41, "optB88-vdW": 0.36}, {"member": "bare W(110)", "note": "C₅H₁₄NSi* → CH₂* + C₄H₁₂NSi*. Its cell is the wider one. In C₅H₁₄NSi* → CH₂* + C₄H₁₂NSi* nothing was followed to the gas. Its products lie where the path ended, which may be far above their lowest places. So the molecule may decompose nearly as fast as it crosses that top. Only the scission of one of each molecule's Si–C bonds was searched. Its other bonds may part far sooner.", "r²SCAN+rVV10": 0.15, "rev-vdW-DF2": 0.16, "optB88-vdW": 0.23}, {"member": "bare WC(0001), ending in W", "note": "C₄H₁₂NSi* → CH₃* + C₃H₉NSi*. In C₄H₁₂NSi* → CH₃* + C₃H₉NSi* nothing was followed to the gas. Its products lie where the path ended, which may be far above their lowest places. So the molecule may decompose nearly as fast as it crosses that top. Only the scission of one of each molecule's Si–C bonds was searched. Its other bonds may part far sooner.", "r²SCAN+rVV10": 0.99, "rev-vdW-DF2": 0.87, "optB88-vdW": 0.87}, {"member": "bare cubic TaN(100), distorted", "note": "C₅H₁₄NSi* → CH₂* + C₄H₁₂NSi*. In C₅H₁₄NSi* → CH₂* + C₄H₁₂NSi* nothing was followed to the gas. Its products lie where the path ended, which may be far above their lowest places. So the molecule may decompose nearly as fast as it crosses that top. Only the scission of one of each molecule's Si–C bonds was searched. Its other bonds may part far sooner. Our TaN(100) has only three planes, which may be too few. ", "r²SCAN+rVV10": 1.7, "rev-vdW-DF2": 1.57, "optB88-vdW": 1.61}, {"member": "bare tetragonal W₂N(001), of the β-Mo₂N type", "note": "C₅H₁₄NSi* → CH₂* + C₄H₁₂NSi*. Its saddle is DFT's version of a proposed path's top, and wasn't joined to the reactants and the product, so a higher one may lie on the way. In C₅H₁₄NSi* → CH₂* + C₄H₁₂NSi* nothing was followed to the gas. Its products were reached by no joined path, and may still lie far above their lowest places. So the molecule may decompose nearly as fast as it crosses that top. Only the scission of one of each molecule's Si–C bonds was searched. Its other bonds may part far sooner.", "r²SCAN+rVV10": 1.33, "rev-vdW-DF2": 1.29, "optB88-vdW": 1.4}, {"member": "bare β-Mo₂N(001)", "note": "C₅H₁₄NSi* → CH₂* + C₄H₁₂NSi*. In C₅H₁₄NSi* → CH₂* + C₄H₁₂NSi* nothing was followed to the gas. Its products lie where the path ended, which may be far above their lowest places. So the molecule may decompose nearly as fast as it crosses that top. Only the scission of one of each molecule's Si–C bonds was searched. Its other bonds may part far sooner.", "r²SCAN+rVV10": 1.64, "rev-vdW-DF2": 1.52, "optB88-vdW": 1.59}, {"member": "hydroxylated monoclinic HfO₂(-111), with 2.3 terminal OH and 2.3 bridging OH per nm²", "note": "C₃H₉OSi* + H* → C₃H₁₀OSi. In r²SCAN+rVV10 its products lie 0.99 eV above that top, which can matter more to its rate. The step C₃H₉OSi* + H* → C₃H₁₀OSi uses up a cell's 2 remaining acidic H, so by itself it can take at most 2 of its 4 molecules, and only thins the layer. The layer is crowded, in that its weakest molecule gains 0.4 eV less than a lone one in r²SCAN+rVV10. Any one molecule's loss can relieve that, so a fast loss may only thin the layer.", "r²SCAN+rVV10": 0.96, "rev-vdW-DF2": 0.89, "optB88-vdW": 0.93, "HSE06-D3(BJ)": 1.09, "ωB97M-V": 1.05}, {"member": "hydroxylated monoclinic ZrO₂(-111), with 4.5 bridging OH per nm²", "note": "C₃H₉OSi* + H* → C₃H₁₀OSi. In r²SCAN+rVV10 its products lie 1.40 eV above that top, which can matter more to its rate. The step C₃H₉OSi* + H* → C₃H₁₀OSi uses up a cell's 2 remaining acidic H, so by itself it can take at most 2 of its 4 molecules, and only thins the layer.", "r²SCAN+rVV10": 0.6, "rev-vdW-DF2": 0.47, "optB88-vdW": 0.49, "HSE06-D3(BJ)": 0.59, "ωB97M-V": 0.71}, {"member": "hydroxylated rutile SnO₂(110), with 4.7 terminal OH and 4.7 bridging OH per nm²", "note": "C₃H₉OSi* + H* → C₃H₁₀OSi. The path rises to its products with no saddle."}, {"member": "hydroxylated wurtzite ZnO(0001), with 5.6 bridging OH per nm²", "note": "C₃H₉OSi* + H* → C₃H₁₀OSi. Its saddle is very loose, or another motion's. In r²SCAN+rVV10 its products lie 1.19 eV above that top, which can matter more to its rate. Its cell is the wider one.", "r²SCAN+rVV10": 1.57, "rev-vdW-DF2": 1.36, "optB88-vdW": 1.4, "HSE06-D3(BJ)": 1.59}, {"member": "wurtzite CoO(0001) with 5.7 bridging OH per nm² (a model of cobalt's native oxide)", "note": "C₃H₉OSi* + H* → C₃H₁₀OSi. Its saddle is very loose, or another motion's. In r²SCAN+rVV10 its products lie 1.17 eV above that top, which can matter more to its rate. On the cobalt oxide, rev-vdW-DF2 and optB88-vdW nearly close the slab's gap (to 0.1 and 0.2 eV, against 0.9 in r²SCAN+rVV10 and 2.6 in HSE06-D3(BJ)), so their values there deserve less trust. For two layers' loss by heat they put the products 0.4 to 1.1 eV (18 to 36%) below r²SCAN+rVV10's, where HSE06-D3(BJ) put them 0.3 eV above.", "r²SCAN+rVV10": 1.41, "rev-vdW-DF2": 0.87, "optB88-vdW": 0.97, "HSE06-D3(BJ)": 1.61}, {"member": "α-cristobalite SiO₂(101) with 4.9 single silanols per nm²", "note": "C₃H₉OSi* + H* → C₃H₁₀OSi. The path rises to its products with no saddle."}, {"member": "β-Si₃N₄(0001) with 6.0 OH and 6.0 NH per nm²", "note": "C₃H₉OSi* + H* → C₃H₁₀OSi. The path rises to its products with no saddle."}], "agreement": {"margin": 0.03, "all methods": {"on_each_member's_sign": {"agree": 35, "disagree": 0}, "on_each_pair's_order": {"agree": 537, "disagree": 22, "too_close_to_tell": 36}}, "rev-vdW-DF2 against r²SCAN+rVV10": {"on_each_member's_sign": {"agree": 35, "disagree": 0}, "on_each_pair's_order": {"agree": 550, "disagree": 12, "too_close_to_tell": 33}, "mean_difference": -0.108, "mean_absolute_difference_as_percent_of_the_mean_size": 9.3, "mean_absolute_difference_in_changes_between_members_as_percent_of_their_mean_size": 13.7}, "optB88-vdW against r²SCAN+rVV10": {"on_each_member's_sign": {"agree": 35, "disagree": 0}, "on_each_pair's_order": {"agree": 545, "disagree": 19, "too_close_to_tell": 31}, "mean_difference": -0.0454, "mean_absolute_difference_as_percent_of_the_mean_size": 8.5, "mean_absolute_difference_in_changes_between_members_as_percent_of_their_mean_size": 17.1}, "HSE06-D3(BJ) against r²SCAN+rVV10": {"on_each_member's_sign": {"agree": 12, "disagree": 0}, "on_each_pair's_order": {"agree": 57, "disagree": 4, "too_close_to_tell": 5}, "mean_difference": 0.0475, "mean_absolute_difference_as_percent_of_the_mean_size": 7.9, "mean_absolute_difference_in_changes_between_members_as_percent_of_their_mean_size": 19.8}, "ωB97M-V against r²SCAN+rVV10": {"on_each_member's_sign": {"agree": 9, "disagree": 0}, "on_each_pair's_order": {"agree": 36, "disagree": 0}, "mean_difference": 0.0589, "mean_absolute_difference_as_percent_of_the_mean_size": 4.4, "mean_absolute_difference_in_changes_between_members_as_percent_of_their_mean_size": 5.6}}}, {"quantity": "the fastest reaction's effective free-energy barrier G at 250 °C, in eV, such that its rate for a site is (kT/h) exp(−G/kT)", "methods_and_checks": ["Each member is the first loss from one small, full layer, of a molecule from its better-held half (or of the nearest pairs, for a disulfide). A molecule's going back as it came is left out of the losses by heat. Which sorts were searched depends on what lies near those molecules, such as a proton of the face's, so a difference between members may be their packings' doing. A lower path, or another reaction altogether, may exist. Plane-wave PAW DFT on slabs in the DFT code. Learned potentials proposed the structures, r²SCAN+rVV10 converged them, and any other method is a single point on those. Energies have no zero-point terms. The fastest of the searched reactions is taken for each member, by transition-state theory at 250 °C and 10 Pa, so its sort can change along the series. No rate can exceed the gas's collisions with a site. A star marks what is bound to the surface, and an amorphous face is one small patch, whose sites may not be typical. A product can fall back until its by-product leaves, or until a further step uses it up, which is assumed to take a second. An H atom that splits off an arriving molecule on a metal is assumed not to return. This method's transition states missed our check against measurements: r²SCAN+rVV10 put 18 of 19, mostly of small molecules on silicon and metals, lower against the gas than experiments do, and was off by 0.38 eV on average (76% of their mean size, or 3.7 decades in a rate at 250 °C), and rev-vdW-DF2 by 0.30 eV (59%). A second check judged r²SCAN+rVV10's mean errors by pass marks that we fixed beforehand. Its measurements are mostly of small molecules, and its desorptions mostly of weakly bound ones, near 200 K. The 55 free-energy barriers to desorption from metals were 22% off, mostly too high, which passes, but is no better than guessing one value for all (rev-vdW-DF2 was 30% off, mostly too low, and misses). Without Au and Ag r²SCAN+rVV10's error is 32%, which would miss. The 31 on bare oxides and graphite were 18% off, which passes (rev-vdW-DF2 was 29% off, and misses). The 20 prefactors of desorption were 1.5 decades off, mostly too high, which only just passes, but is no better than guessing one value for all. The 16 free-energy barriers to a first reaction on metals were 26% off, mostly too low, which misses (rev-vdW-DF2 was 26% off, mostly too low, and misses). The 14 free-energy barriers to a layer's decomposition on metals were 51% off, mostly too high, which misses, and is no better than guessing one value for all (rev-vdW-DF2 was 50% off, and misses). The worst was four times too high, in a perfect layer that left its fragments no free site, and 3 more layers gave no value. The 10 chances that a precursor reacts at a collision were 4.2 decades off, too high in 8, which misses, and is no better than guessing one value for all (rev-vdW-DF2 was 4.0 decades off, too high in 8, and misses). About half of those references are our estimates from the dose that saturates a face, whereas the calculation is for its best site. The 12 chances that H₂ or CH₄ reacts at a collision with a metal were 1.6 decades off, too high in 12, which passes (rev-vdW-DF2 was 1.0 decades off, too high in 10, and passes). The 43 full layers' densities were 27% off, which misses. On metals the outcome was right for 42 of 43 molecules that react on heating, and 18 of 27 that leave whole, which misses. Another 5 of its slowest cases hadn't ended. No rate was checked for a precursor of Mo, Ru or Hf, on a native oxide, or for any precursor on a layer. These are calculated steps on ideal slabs, and no forecast of whether or where a film grows, even where the methods agree. A rule that we built on such steps called 22 of 50 published cases of selective deposition rightly (44%), where always saying “no selectivity” gets 25."], "members": [{"member": "Cu₂O(100) with 5.6 bridging OH per nm² (a model of copper's native oxide)", "note": "C₃H₉OSi* + H* → C₃H₁₀OSi. Another proposed path, which might be lower, came to nothing in DFT. Its top has no imaginary vibration among the atoms that were moved, so it's very flat, or needs more of the face to move. In r²SCAN+rVV10 its products lie 1.16 eV above that top, which can matter more to its rate. In r²SCAN+rVV10 that rate is 10^-9.3 s⁻¹.", "r²SCAN+rVV10": 2.32, "rev-vdW-DF2": 2.02, "optB88-vdW": 2.34, "HSE06-D3(BJ)": 3.07}, {"member": "Mo(110), with half a layer of O in threefold hollows (2×1)", "note": "C₃H₉Si* → CH₃* + C₂H₆Si*. Its top has no imaginary vibration among the atoms that were moved, so it's very flat, or needs more of the face to move. In r²SCAN+rVV10 that rate is 10^-9.2 s⁻¹. Its cell is the wider one. In C₃H₉Si* → CH₃* + C₂H₆Si* nothing was followed to the gas. Its products lie where the path ended, which may be far above their lowest places. So the molecule may decompose nearly as fast as it crosses that top. Only the scission of one of each molecule's Si–C bonds was searched. Its other bonds may part far sooner.", "r²SCAN+rVV10": 2.31, "rev-vdW-DF2": 2.22, "optB88-vdW": 2.32}, {"member": "Ru(0001), with a quarter layer of O in hcp hollows (2×2)", "note": "C₃H₉Si* → CH₃* + C₂H₆Si*. No value is given, since a reaction is crossed far faster than any lasts, so that the rate would rest on what happens next. Its cell is the wider one. In C₃H₉Si* → CH₃* + C₂H₆Si* nothing was followed to the gas. Its products lie where the path ended, which may be far above their lowest places. So the molecule may decompose nearly as fast as it crosses that top. Only the scission of one of each molecule's Si–C bonds was searched. Its other bonds may part far sooner."}, {"member": "W(110), with half a layer of O in threefold hollows (2×1)", "note": "C₃H₉Si* → CH₃* + C₂H₆Si*. In r²SCAN+rVV10 that rate is 10^-5.6 s⁻¹. By r²SCAN+rVV10 at 250 °C its product mostly falls back, so its rate rests on the assumed further step, and would be higher if that is quicker, as when its parts move apart on the metal or one of them desorbs. Its cell is the wider one. In C₃H₉Si* → CH₃* + C₂H₆Si* nothing was followed to the gas. Its products lie where the path ended, which may be far above their lowest places. So the molecule may decompose nearly as fast as it crosses that top. Only the scission of one of each molecule's Si–C bonds was searched. Its other bonds may part far sooner.", "r²SCAN+rVV10": 1.94, "rev-vdW-DF2": 1.96, "optB88-vdW": 2.12}, {"member": "a disordered RuO₂ layer on Ru(0001), with 3.8 OH per nm² (a model of ruthenium's native oxide)", "note": "C₃H₉OSi* + H* → C₃H₁₀OSi. In r²SCAN+rVV10 its products lie 1.31 eV above that top, which can matter more to its rate. In r²SCAN+rVV10 that rate is 10^0.4 s⁻¹. The step C₃H₉OSi* + H* → C₃H₁₀OSi uses up a cell's 2 remaining acidic H, so by itself it can take at most 2 of its 4 molecules, and only thins the layer. The layer is crowded, in that its weakest molecule gains 0.6 eV less than a lone one in r²SCAN+rVV10. Any one molecule's loss can relieve that, so a fast loss may only thin the layer.", "r²SCAN+rVV10": 1.31, "rev-vdW-DF2": 0.84, "optB88-vdW": 1.13}, {"member": "amorphous Al₂O₃ with 7.2 OH per nm²", "note": "C₃H₉OSi* + H* → C₃H₁₀OSi. In r²SCAN+rVV10 its products lie 1.05 eV above that top, which can matter more to its rate. In r²SCAN+rVV10 that rate is 10^4.3 s⁻¹.", "r²SCAN+rVV10": 0.91, "rev-vdW-DF2": 0.86, "optB88-vdW": 1.12, "HSE06-D3(BJ)": 0.95, "ωB97M-V": 0.95}, {"member": "amorphous HfO₂ with 6.7 OH per nm²", "note": "C₃H₉OSi* + H* → C₃H₁₀OSi. In r²SCAN+rVV10 its products lie 1.48 eV above that top, which can matter more to its rate. In r²SCAN+rVV10 that rate is 10^-2.8 s⁻¹.", "r²SCAN+rVV10": 1.64, "rev-vdW-DF2": 1.38, "optB88-vdW": 1.62, "HSE06-D3(BJ)": 1.68, "ωB97M-V": 1.72}, {"member": "amorphous InGaZnO₄ with 6.9 OH per nm²", "note": "C₃H₉OSi* + H* → C₃H₁₀OSi. Its saddle is very loose, or another motion's. In r²SCAN+rVV10 its products lie 1.30 eV above that top, which can matter more to its rate. In r²SCAN+rVV10 that rate is 10^-8.1 s⁻¹. The layer is crowded, in that its weakest molecule gains 0.4 eV less than a lone one in r²SCAN+rVV10. Any one molecule's loss can relieve that, so a fast loss may only thin the layer.", "r²SCAN+rVV10": 2.19, "rev-vdW-DF2": 1.73, "optB88-vdW": 2.02, "HSE06-D3(BJ)": 2.18, "ωB97M-V": 2.29}, {"member": "amorphous MoO₃ with 4.1 OH per nm² (a model of molybdenum's native oxide)", "note": "C₃H₉OSi* + H* → C₃H₁₀OSi. Its top is the highest structure on the lowest way through all that DFT's search calculated, and may be no true saddle. In r²SCAN+rVV10 that rate is 10^2.6 s⁻¹. D3's coefficients for Mo switch near these structures, by a step of about 0.17 eV for each such atom, so HSE06-D3(BJ)'s values are less sure. The step C₃H₉OSi* + H* → C₃H₁₀OSi uses up a cell's 2 remaining acidic H, so by itself it can take at most 2 of its 4 molecules, and only thins the layer. The layer is crowded, in that its weakest molecule gains 0.5 eV less than a lone one in r²SCAN+rVV10. Any one molecule's loss can relieve that, so a fast loss may only thin the layer.", "r²SCAN+rVV10": 1.09, "rev-vdW-DF2": 0.99, "optB88-vdW": 1.01, "HSE06-D3(BJ)": 0.76, "ωB97M-V": 1.12}, {"member": "amorphous SiO₂ with 4.1 OH per nm²", "note": "C₃H₉OSi* + H* → C₃H₁₀OSi. Its top has no imaginary vibration among the atoms that were moved, so it's very flat, or needs more of the face to move. In r²SCAN+rVV10 its products lie 0.67 eV above that top, which can matter more to its rate. In r²SCAN+rVV10 that rate is 10^-1.4 s⁻¹. The step C₃H₉OSi* + H* → C₃H₁₀OSi uses up a cell's 2 remaining acidic H, so by itself it can take at most 2 of its 4 molecules, and only thins the layer. The layer is crowded, in that its weakest molecule gains 0.4 eV less than a lone one in r²SCAN+rVV10. Any one molecule's loss can relieve that, so a fast loss may only thin the layer.", "r²SCAN+rVV10": 1.5, "rev-vdW-DF2": 1.39, "optB88-vdW": 1.5, "HSE06-D3(BJ)": 1.61, "ωB97M-V": 1.53}, {"member": "amorphous Si₂N₂O with 1.7 NH₂, 3.4 OH and 3.4 NH per nm²", "note": "C₃H₉OSi* + H* → C₃H₁₀OSi. Its top is no saddle, but a structure on the way that stands in for one, so it's rough. In r²SCAN+rVV10 its products lie 0.29 eV above that top, which can matter more to its rate. In r²SCAN+rVV10 that rate is 10^-22.6 s⁻¹. The layer is crowded, in that its weakest molecule gains 0.5 eV less than a lone one in r²SCAN+rVV10. Any one molecule's loss can relieve that, so a fast loss may only thin the layer.", "r²SCAN+rVV10": 3.7, "rev-vdW-DF2": 3.35, "optB88-vdW": 3.47, "HSE06-D3(BJ)": 3.75, "ωB97M-V": 3.72}, {"member": "amorphous Ta₂O₅ with 4.7 OH per nm²", "note": "C₃H₉OSi* + H* → C₃H₁₀OSi. In r²SCAN+rVV10 its products lie 0.39 eV above that top, which can matter more to its rate. In r²SCAN+rVV10 that rate is 10^2.1 s⁻¹. The step C₃H₉OSi* + H* → C₃H₁₀OSi uses up a cell's 1 remaining acidic H, so by itself it can take at most 1 of its 5 molecules, and only thins the layer. The layer is crowded, in that its weakest molecule gains 0.4 eV less than a lone one in r²SCAN+rVV10. Any one molecule's loss can relieve that, so a fast loss may only thin the layer.", "r²SCAN+rVV10": 1.14, "rev-vdW-DF2": 1.01, "optB88-vdW": 1.06, "HSE06-D3(BJ)": 1.2, "ωB97M-V": 1.27}, {"member": "amorphous WO₃ with 4.1 OH per nm² (a model of tungsten's native oxide)", "note": "C₃H₉OSi* + H* → C₃H₁₀OSi. The path rises to its products with no saddle. In r²SCAN+rVV10 that rate is 10^-6.8 s⁻¹. D3's coefficients for W switch near these structures, by a step of about 0.13 eV for each such atom, so HSE06-D3(BJ)'s values are less sure. The step C₃H₉OSi* + H* → C₃H₁₀OSi uses up a cell's 2 remaining acidic H, so by itself it can take at most 2 of its 4 molecules, and only thins the layer. The layer is crowded, in that its weakest molecule gains 0.7 eV less than a lone one in r²SCAN+rVV10. Any one molecule's loss can relieve that, so a fast loss may only thin the layer.", "r²SCAN+rVV10": 2.06, "rev-vdW-DF2": 1.69, "optB88-vdW": 1.99, "HSE06-D3(BJ)": 1.96, "ωB97M-V": 2.15}, {"member": "bare C54-TiSi₂(001)", "note": "C₅H₁₄NSi* → CH₂* + C₄H₁₂NSi*. Bonds other than its own changed too, and the energies include that. No value is given, since a reaction is crossed far faster than any lasts, so that the rate would rest on what happens next. In C₅H₁₄NSi* → CH₂* + C₄H₁₂NSi* nothing was followed to the gas. Its products lie where the path ended, which may be far above their lowest places. So the molecule may decompose nearly as fast as it crosses that top. Only the scission of one of each molecule's Si–C bonds was searched. Its other bonds may part far sooner."}, {"member": "bare Co(0001)", "note": "C₅H₁₄NSi* → CH₃* + C₄H₁₁NSi*. No value is given, since a reaction is crossed far faster than any lasts, so that the rate would rest on what happens next. Its cell is the wider one. In C₅H₁₄NSi* → CH₃* + C₄H₁₁NSi* nothing was followed to the gas. Its products lie where the path ended, which may be far above their lowest places. So the molecule may decompose nearly as fast as it crosses that top. Only the scission of one of each molecule's Si–C bonds was searched. Its other bonds may part far sooner."}, {"member": "bare CoSi₂(111), ending in a Si–Co–Si trilayer", "note": "C₅H₁₄NSi* → CH₃* + C₄H₁₁NSi*. In r²SCAN+rVV10 that rate is 10^-10.9 s⁻¹. In C₅H₁₄NSi* → CH₃* + C₄H₁₁NSi* nothing was followed to the gas. Its products lie where the path ended, which may be far above their lowest places. So the molecule may decompose nearly as fast as it crosses that top. Only the scission of one of each molecule's Si–C bonds was searched. Its other bonds may part far sooner.", "r²SCAN+rVV10": 2.48, "rev-vdW-DF2": 2.46, "optB88-vdW": 2.61}, {"member": "bare Cu(100)", "note": "C₅H₁₄NSi* → CH₂* + C₄H₁₂NSi*. Its top has no imaginary vibration among the atoms that were moved, so it's very flat, or needs more of the face to move. No value is given, since a reaction is crossed far faster than any lasts, so that the rate would rest on what happens next. In C₅H₁₄NSi* → CH₂* + C₄H₁₂NSi* nothing was followed to the gas. Its products lie where the path ended, which may be far above their lowest places. So the molecule may decompose nearly as fast as it crosses that top. Only the scission of one of each molecule's Si–C bonds was searched. Its other bonds may part far sooner."}, {"member": "bare Cu(110)", "note": "C₅H₁₄NSi* → CH₂* + C₄H₁₂NSi*. Its saddle is very loose, or another motion's. No value is given, since a reaction is crossed far faster than any lasts, so that the rate would rest on what happens next. In C₅H₁₄NSi* → CH₂* + C₄H₁₂NSi* nothing was followed to the gas. Its products lie where the path ended, which may be far above their lowest places. So the molecule may decompose nearly as fast as it crosses that top. Only the scission of one of each molecule's Si–C bonds was searched. Its other bonds may part far sooner."}, {"member": "bare Ir(111)", "note": "SiC₅H₁₄N* → SiC₄H₁₂N* + CH* + H*. Bonds other than its own changed too, and the energies include that. In r²SCAN+rVV10 that rate is 10^9.2 s⁻¹. Its cell is the wider one. In SiC₅H₁₄N* → SiC₄H₁₂N* + CH* + H* nothing was followed to the gas. Its products lie where the path ended, which may be far above their lowest places. So the molecule may decompose nearly as fast as it crosses that top. Only the scission of one of each molecule's Si–C bonds was searched. Its other bonds may part far sooner.", "r²SCAN+rVV10": 0.4, "rev-vdW-DF2": 0.43, "optB88-vdW": 0.54}, {"member": "bare Mo(110)", "note": "C₅H₁₄NSi* → CH₂* + C₄H₁₂NSi*. No value is given, since a reaction is crossed far faster than any lasts, so that the rate would rest on what happens next. Its cell is the wider one. In C₅H₁₄NSi* → CH₂* + C₄H₁₂NSi* nothing was followed to the gas. Its products lie where the path ended, which may be far above their lowest places. So the molecule may decompose nearly as fast as it crosses that top. Only the scission of one of each molecule's Si–C bonds was searched. Its other bonds may part far sooner."}, {"member": "bare NiSi(010), in the setting Pnma, whose b is the shortest axis", "note": "C₅H₁₄NSi* → CH₂* + C₄H₁₂NSi*. No value is given, since a reaction is crossed far faster than any lasts, so that the rate would rest on what happens next. In C₅H₁₄NSi* → CH₂* + C₄H₁₂NSi* nothing was followed to the gas. Its products lie where the path ended, which may be far above their lowest places. So the molecule may decompose nearly as fast as it crosses that top. Only the scission of one of each molecule's Si–C bonds was searched. Its other bonds may part far sooner."}, {"member": "bare Pt(111)", "note": "C₅H₁₄NSi* → CH₂* + C₄H₁₂NSi*. No value is given, since a reaction is crossed far faster than any lasts, so that the rate would rest on what happens next. Its cell is the wider one. In C₅H₁₄NSi* → CH₂* + C₄H₁₂NSi* nothing was followed to the gas. Its products lie where the path ended, which may be far above their lowest places. So the molecule may decompose nearly as fast as it crosses that top. Only the scission of one of each molecule's Si–C bonds was searched. Its other bonds may part far sooner."}, {"member": "bare Rh(111)", "note": "C₅H₁₄NSi* → CH₂* + C₄H₁₂NSi*. No value is given, since a reaction is crossed far faster than any lasts, so that the rate would rest on what happens next. In C₅H₁₄NSi* → CH₂* + C₄H₁₂NSi* nothing was followed to the gas. Its products lie where the path ended, which may be far above their lowest places. So the molecule may decompose nearly as fast as it crosses that top. Only the scission of one of each molecule's Si–C bonds was searched. Its other bonds may part far sooner."}, {"member": "bare Ru(0001)", "note": "C₅H₁₄NSi* → CH₂* + C₄H₁₂NSi*. Another proposed path, which might be lower, came to nothing in DFT. No value is given, since a reaction is crossed far faster than any lasts, so that the rate would rest on what happens next. Its cell is the wider one. In C₅H₁₄NSi* → CH₂* + C₄H₁₂NSi* nothing was followed to the gas. Its products were reached by no joined path, and may still lie far above their lowest places. So the molecule may decompose nearly as fast as it crosses that top. Only the scission of one of each molecule's Si–C bonds was searched. Its other bonds may part far sooner."}, {"member": "bare Ru(10-10)", "note": "C₅H₁₄NSi* → CH₂* + C₄H₁₂NSi*. No value is given, since a reaction is crossed far faster than any lasts, so that the rate would rest on what happens next. In C₅H₁₄NSi* → CH₂* + C₄H₁₂NSi* nothing was followed to the gas. Its products lie where the path ended, which may be far above their lowest places. So the molecule may decompose nearly as fast as it crosses that top. Only the scission of one of each molecule's Si–C bonds was searched. Its other bonds may part far sooner."}, {"member": "bare RuO₂(110)", "note": "SiC₃H₉* + C₂H₆N* → SiC₂H₇* + C₂H₅N* + CH₃*. Its top has no imaginary vibration among the atoms that were moved, so it's very flat, or needs more of the face to move. Its saddle is very loose, or another motion's. Bonds other than its own changed too, and the energies include that. No value is given, since a reaction is crossed far faster than any lasts, so that the rate would rest on what happens next. In SiC₃H₉* + C₂H₆N* → SiC₂H₇* + C₂H₅N* + CH₃* nothing was followed to the gas. Its products lie where the path ended, which may be far above their lowest places. So the molecule may decompose nearly as fast as it crosses that top. Only the scission of one of each molecule's Si–C bonds was searched. Its other bonds may part far sooner."}, {"member": "bare Ta(110)", "note": "C₅H₁₄NSi* → CH₂* + C₄H₁₂NSi*. Its top has no imaginary vibration among the atoms that were moved, so it's very flat, or needs more of the face to move. In r²SCAN+rVV10 that rate is 10^8.1 s⁻¹. In C₅H₁₄NSi* → CH₂* + C₄H₁₂NSi* nothing was followed to the gas. Its products lie where the path ended, which may be far above their lowest places. So the molecule may decompose nearly as fast as it crosses that top. Only the scission of one of each molecule's Si–C bonds was searched. Its other bonds may part far sooner.", "r²SCAN+rVV10": 0.51, "rev-vdW-DF2": 0.55, "optB88-vdW": 0.58}, {"member": "bare W(110)", "note": "C₅H₁₄NSi* → CH₂* + C₄H₁₂NSi*. No value is given, since a reaction is crossed far faster than any lasts, so that the rate would rest on what happens next. Its cell is the wider one. In C₅H₁₄NSi* → CH₂* + C₄H₁₂NSi* nothing was followed to the gas. Its products lie where the path ended, which may be far above their lowest places. So the molecule may decompose nearly as fast as it crosses that top. Only the scission of one of each molecule's Si–C bonds was searched. Its other bonds may part far sooner."}, {"member": "bare WC(0001), ending in W", "note": "C₄H₁₂NSi* → CH₃* + C₃H₉NSi*. No value is given, since a reaction is crossed far faster than any lasts, so that the rate would rest on what happens next. In C₄H₁₂NSi* → CH₃* + C₃H₉NSi* nothing was followed to the gas. Its products lie where the path ended, which may be far above their lowest places. So the molecule may decompose nearly as fast as it crosses that top. Only the scission of one of each molecule's Si–C bonds was searched. Its other bonds may part far sooner."}, {"member": "bare cubic TaN(100), distorted", "note": "C₅H₁₄NSi* → CH₂* + C₄H₁₂NSi*. No value is given, since a reaction is crossed far faster than any lasts, so that the rate would rest on what happens next. In C₅H₁₄NSi* → CH₂* + C₄H₁₂NSi* nothing was followed to the gas. Its products lie where the path ended, which may be far above their lowest places. So the molecule may decompose nearly as fast as it crosses that top. Only the scission of one of each molecule's Si–C bonds was searched. Its other bonds may part far sooner. Our TaN(100) has only three planes, which may be too few. "}, {"member": "bare tetragonal W₂N(001), of the β-Mo₂N type", "note": "C₅H₁₄NSi* → CH₂* + C₄H₁₂NSi*. Its saddle is DFT's version of a proposed path's top, and wasn't joined to the reactants and the product, so a higher one may lie on the way. No value is given, since a reaction is crossed far faster than any lasts, so that the rate would rest on what happens next. In C₅H₁₄NSi* → CH₂* + C₄H₁₂NSi* nothing was followed to the gas. Its products were reached by no joined path, and may still lie far above their lowest places. So the molecule may decompose nearly as fast as it crosses that top. Only the scission of one of each molecule's Si–C bonds was searched. Its other bonds may part far sooner."}, {"member": "bare β-Mo₂N(001)", "note": "C₅H₁₄NSi* → CH₂* + C₄H₁₂NSi*. No value is given, since a reaction is crossed far faster than any lasts, so that the rate would rest on what happens next. In C₅H₁₄NSi* → CH₂* + C₄H₁₂NSi* nothing was followed to the gas. Its products lie where the path ended, which may be far above their lowest places. So the molecule may decompose nearly as fast as it crosses that top. Only the scission of one of each molecule's Si–C bonds was searched. Its other bonds may part far sooner."}, {"member": "hydroxylated monoclinic HfO₂(-111), with 2.3 terminal OH and 2.3 bridging OH per nm²", "note": "C₃H₉OSi* + H* → C₃H₁₀OSi. In r²SCAN+rVV10 its products lie 0.99 eV above that top, which can matter more to its rate. In r²SCAN+rVV10 that rate is 10^1.3 s⁻¹. The step C₃H₉OSi* + H* → C₃H₁₀OSi uses up a cell's 2 remaining acidic H, so by itself it can take at most 2 of its 4 molecules, and only thins the layer. The layer is crowded, in that its weakest molecule gains 0.4 eV less than a lone one in r²SCAN+rVV10. Any one molecule's loss can relieve that, so a fast loss may only thin the layer.", "r²SCAN+rVV10": 1.22, "rev-vdW-DF2": 0.93, "optB88-vdW": 1.22, "HSE06-D3(BJ)": 1.36, "ωB97M-V": 1.36}, {"member": "hydroxylated monoclinic ZrO₂(-111), with 4.5 bridging OH per nm²", "note": "C₃H₉OSi* + H* → C₃H₁₀OSi. In r²SCAN+rVV10 its products lie 1.40 eV above that top, which can matter more to its rate. In r²SCAN+rVV10 that rate is 10^0.2 s⁻¹. The step C₃H₉OSi* + H* → C₃H₁₀OSi uses up a cell's 2 remaining acidic H, so by itself it can take at most 2 of its 4 molecules, and only thins the layer.", "r²SCAN+rVV10": 1.33, "rev-vdW-DF2": 1.04, "optB88-vdW": 1.33, "HSE06-D3(BJ)": 1.52, "ωB97M-V": 1.52}, {"member": "hydroxylated rutile SnO₂(110), with 4.7 terminal OH and 4.7 bridging OH per nm²", "note": "C₃H₉OSi* + H* → C₃H₁₀OSi. The path rises to its products with no saddle. In r²SCAN+rVV10 that rate is 10^-4.3 s⁻¹.", "r²SCAN+rVV10": 1.8, "rev-vdW-DF2": 1.5, "optB88-vdW": 1.77, "HSE06-D3(BJ)": 1.85, "ωB97M-V": 1.9}, {"member": "hydroxylated wurtzite ZnO(0001), with 5.6 bridging OH per nm²", "note": "C₃H₉OSi* + H* → C₃H₁₀OSi. Its saddle is very loose, or another motion's. In r²SCAN+rVV10 its products lie 1.19 eV above that top, which can matter more to its rate. In r²SCAN+rVV10 that rate is 10^-7.6 s⁻¹. Its cell is the wider one.", "r²SCAN+rVV10": 2.15, "rev-vdW-DF2": 1.71, "optB88-vdW": 2.03, "HSE06-D3(BJ)": 2.22}, {"member": "wurtzite CoO(0001) with 5.7 bridging OH per nm² (a model of cobalt's native oxide)", "note": "C₃H₉OSi* + H* → C₃H₁₀OSi. Its saddle is very loose, or another motion's. In r²SCAN+rVV10 its products lie 1.17 eV above that top, which can matter more to its rate. In r²SCAN+rVV10 that rate is 10^-5.5 s⁻¹. On the cobalt oxide, rev-vdW-DF2 and optB88-vdW nearly close the slab's gap (to 0.1 and 0.2 eV, against 0.9 in r²SCAN+rVV10 and 2.6 in HSE06-D3(BJ)), so their values there deserve less trust. For two layers' loss by heat they put the products 0.4 to 1.1 eV (18 to 36%) below r²SCAN+rVV10's, where HSE06-D3(BJ) put them 0.3 eV above.", "r²SCAN+rVV10": 1.92, "rev-vdW-DF2": 1.03, "optB88-vdW": 1.43, "HSE06-D3(BJ)": 2.25}, {"member": "α-cristobalite SiO₂(101) with 4.9 single silanols per nm²", "note": "C₃H₉OSi* + H* → C₃H₁₀OSi. The path rises to its products with no saddle. In r²SCAN+rVV10 that rate is 10^-31.3 s⁻¹.", "r²SCAN+rVV10": 4.6, "rev-vdW-DF2": 4.16, "optB88-vdW": 4.52, "HSE06-D3(BJ)": 4.71, "ωB97M-V": 4.62}, {"member": "β-Si₃N₄(0001) with 6.0 OH and 6.0 NH per nm²", "note": "C₃H₉OSi* + H* → C₃H₁₀OSi. The path rises to its products with no saddle. In r²SCAN+rVV10 that rate is 10^-21.7 s⁻¹.", "r²SCAN+rVV10": 3.6, "rev-vdW-DF2": 3.3, "optB88-vdW": 3.55, "HSE06-D3(BJ)": 3.74, "ωB97M-V": 3.69}], "agreement": {"margin": 0.05, "all methods": {"on_each_member's_sign": {"agree": 22, "disagree": 0}, "on_each_pair's_order": {"agree": 198, "disagree": 16, "too_close_to_tell": 17}}, "rev-vdW-DF2 against r²SCAN+rVV10": {"on_each_member's_sign": {"agree": 22, "disagree": 0}, "on_each_pair's_order": {"agree": 205, "disagree": 11, "too_close_to_tell": 15}, "mean_difference": -0.253, "mean_absolute_difference_as_percent_of_the_mean_size": 13.7, "mean_absolute_difference_in_changes_between_members_as_percent_of_their_mean_size": 21.6}, "optB88-vdW against r²SCAN+rVV10": {"on_each_member's_sign": {"agree": 22, "disagree": 0}, "on_each_pair's_order": {"agree": 212, "disagree": 10, "too_close_to_tell": 9}, "mean_difference": -0.0382, "mean_absolute_difference_as_percent_of_the_mean_size": 5.6, "mean_absolute_difference_in_changes_between_members_as_percent_of_their_mean_size": 14.6}, "HSE06-D3(BJ) against r²SCAN+rVV10": {"on_each_member's_sign": {"agree": 16, "disagree": 0}, "on_each_pair's_order": {"agree": 113, "disagree": 3, "too_close_to_tell": 4}, "mean_difference": 0.103, "mean_absolute_difference_as_percent_of_the_mean_size": 7.6, "mean_absolute_difference_in_changes_between_members_as_percent_of_their_mean_size": 19.1}, "ωB97M-V against r²SCAN+rVV10": {"on_each_member's_sign": {"agree": 13, "disagree": 0}, "on_each_pair's_order": {"agree": 75, "disagree": 0, "too_close_to_tell": 3}, "mean_difference": 0.0815, "mean_absolute_difference_as_percent_of_the_mean_size": 4.0, "mean_absolute_difference_in_changes_between_members_as_percent_of_their_mean_size": 4.7}}}]}